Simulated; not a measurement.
{"formula": "Cu3In2GaSe6", "space_group": "C2", "property": "Bader charges", "method": {"name": "r²SCAN, with Bader's analysis of the density", "program": "our DFT code", "known_error": "In our tests on over 100 crystals, our DFT code's and VASP's mean charges of an element differed by 0.01 e in the median, and by about 0.3 e at most, in perchlorates, where our DFT code's match a calculation with all the electrons."}, "notes": ["A Bader charge is not an oxidation state: in a salt it's usually smaller, and in an alloy it also counts how the atoms share the space.", "Our own script averages the atoms' charges, and gives any maximum of the density on a bond between two like atoms of a non-metal or metalloid to those atoms.", "The remaining notes are on the crystal's structure and ground state.", "r²SCAN puts Cu's and Ag's filled d levels too high, so such a compound's gap is typically 0.6 to 1.1 eV too narrow, and can close."], "structure": {"cell": {"a": 8.107, "b": 11.491, "c": 12.828, "beta": 108.41}, "sites": [["Cu", "2a", 0, 0, 0], ["Cu", "2b", 0, 0.2508, 0.5], ["Cu", "4c", 0.1661, 0.502, 0.3288], ["Cu", "4c", 0.1717, 0.7517, 0.8412], ["In", "2a", 0, 0.501, 0], ["In", "2b", 0, 0.7516, 0.5], ["In", "4c", 0.1656, 1.0014, 0.3295], ["Ga", "4c", 0.1659, 0.2509, 0.8318], ["Se", "4c", 0.0745, 0.6287, 0.6802], ["Se", "4c", 0.0765, 0.8686, 0.1552], ["Se", "4c", 0.089, 0.3692, 0.1752], ["Se", "4c", 0.0968, 0.1321, 0.6652], ["Se", "4c", 0.2306, 0.3798, 0.4897], ["Se", "4c", 0.2326, 0.1303, -0.0034]], "relaxed_in": "r²SCAN", "starting_structure": "a calculated one from the Materials Project"}, "values": {"mean_charges_e": {"Cu": 0.42, "In": 1.11, "Ga": 1.05, "Se": -0.75}, "mean_basin_volumes_Å3": {"Cu": 15.5, "In": 21.0, "Ga": 15.2, "Se": 30.0}}, "ground_state": {"method": "r²SCAN", "program": "our DFT code", "energy_above_hull_meV_per_atom": 4, "magnetic_order": "none"}, "run_times": {"this_property": ["Our DFT code, r²SCAN single point with Bader charges (24 atoms, 75 k-points): 48 s on 16 vCPUs (AMD EPYC)."]}}